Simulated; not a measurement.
{"material": "P4mm BaTiO₃(100), distorted by relaxation, on Fm-3m Ir(110)", "what": "A dielectric film's permittivity, and the inverse capacitance of its ideal interface, calculated in r²SCAN+rVV10", "check_against_measurements": "The interface capacitance from this method failed its check against measurements, so it is only an ideal, abrupt interface's and shouldn't be taken for a real device's. On six measured capacitors it did worse than guessing, being about 60 m²/F too low for two of amorphous Al₂O₃, for which sapphire stood in, and from 7 too low to 9 too high for the others. The permittivities were far better than guessing, but also missed the bars that were set beforehand: the static one through a few crystals with soft modes, and the electronic one narrowly.", "cell": {"method": "Both lattices are from r²SCAN+rVV10 in VASP, and the electrode is strained to fit the film. This is the pair's smallest fit, whose faces needn't be those that would grow. The learned potential PET-MAD, with D3's dispersion, relaxed 32 placings and chose the endings and how the two lie. r²SCAN+rVV10 in our DFT code then relaxed the stack to 0.01 eV/Å, within any symmetry that it nearly had, and with the electrode's last 3 Å held where that potential left it. The DFT runs have no spin. It wasn't searched for unstable modes, and nothing tests whether the two would react.", "film": {"bulk_lattice_lengths_A": [3.976, 3.976, 4.038], "atoms": 60, "thickness_between_outer_atoms_A": 22.0, "plane_at_the_interface_before_relaxing": "2 Ti and 4 O"}, "electrode": {"bulk_lattice_lengths_A": [3.833, 3.833, 3.833], "atoms": 24, "thickness_between_outer_atoms_A": 9.2, "plane_at_the_interface_before_relaxing": "3 Ir", "strain_in_the_plane": "+3.8% and −0.7%"}, "shortest_distance_across": "2.12 Å, from the electrode's Ir to the film's O"}, "warnings": ["Some of these results are doubtful; see the notes after them."], "with_frozen_ions": {"method": "r²SCAN+rVV10, with electrons and then holes drawn in by a charged sheet over the film. The ions are frozen.", "program": "our DFT code", "no_value": "The gate changed the filling of the film's own levels by more than our limit, which is 2% of the added carriers, with both electrons and holes. That says nothing of a real stack's leakage, since this functional's gaps are too narrow and the levels may belong to the film's cut faces."}, "bulk_crystal": {"method": "The dielectric response of the film's bulk crystal in r²SCAN+rVV10, along the film's normal, at 0 K and in a fixed cell", "program": "our DFT code", "known_error": "Against measurements, the electronic value was 5% too high on average (41 crystals). The static one was a median of 5% off (43), but up to 60% too high where a mode is soft, and over three times too high in rutile.", "why_null": "The crystal has an unstable mode at 0 K, and so no static permittivity.", "pressure_at_this_lattice_GPa": 0.0, "static_permittivity": null, "electronic_permittivity": 5.81}, "structure": {"about": "As relaxed above. The first 60 atoms are the film's.", "cell_in_the_plane_A": [[3.976, 0.0], [0.0, 8.076]], "symbols": "Ba O Ti O O Ba O Ti O O Ba O Ti O O Ba O Ti O O Ba O Ti O O Ba O Ti O O Ba O Ti O O Ba O Ti O O Ba O Ti O O Ba O Ti O O Ba O Ti O O Ba O Ti O O Ir Ir Ir Ir Ir Ir Ir Ir Ir Ir Ir Ir Ir Ir Ir Ir Ir Ir Ir Ir Ir Ir Ir Ir", "positions_A": "0.08 -0.03 38.89; 2.05 1.91 38.93; 2.07 2.01 37.02; 2.06 3.91 37.02; 4.04 1.92 37.02; 0.08 -0.04 34.98; 2.05 1.91 35.01; 2.11 2.03 33.00; 2.05 3.89 33.02; 0.04 1.91 33.03; 0.08 -0.04 31.03; 2.06 1.91 31.04; 2.01 2.03 29.01; 2.05 3.88 29.04; 0.09 1.91 29.05; 0.06 -0.05 27.05; 2.07 1.91 27.07; 2.00 2.03 25.04; 2.07 3.88 25.06; 0.10 1.91 25.07; 0.06 -0.05 23.08; 2.07 1.91 23.09; 2.01 2.01 21.07; 2.06 3.86 21.08; 0.10 1.89 21.09; 4.05 -0.06 19.03; 2.06 1.83 19.11; 2.12 2.16 17.14; 2.07 3.92 17.39; 0.07 2.03 17.16; 0.08 3.98 38.89; 2.05 5.95 38.94; 2.08 6.05 37.06; 2.06 7.94 37.03; 4.03 5.96 37.02; 0.08 3.98 34.98; 2.04 5.95 34.98; 2.11 6.07 33.04; 2.05 7.92 33.02; 0.03 5.95 33.01; 0.07 3.99 31.02; 2.04 5.95 31.01; 2.10 6.07 29.07; 2.06 7.92 29.04; 0.04 5.95 29.03; 0.05 3.99 27.04; 2.05 5.94 27.03; 2.00 6.07 25.09; 2.06 7.92 25.06; 0.09 5.94 25.05; 0.05 3.99 23.06; 2.05 5.95 23.05; 2.09 6.10 21.11; 2.05 7.93 21.10; 0.04 5.97 21.08; 0.08 3.99 19.17; 2.04 6.04 19.07; 2.09 5.94 17.11; 1.81 7.86 16.90; 3.99 5.77 17.14; 2.49 3.84 6.00; 0.50 2.49 7.14; 2.49 3.84 8.57; 0.50 2.49 9.87; 2.49 3.84 11.21; 0.48 2.48 12.56; 2.44 3.84 13.95; 0.48 2.48 15.13; 2.49 6.53 6.00; 0.50 5.18 7.14; 2.49 6.53 8.57; 0.50 5.18 9.88; 2.49 6.53 11.19; 0.48 5.19 12.56; 2.53 6.53 13.95; 0.49 5.20 15.14; 2.49 1.15 6.00; 0.50 7.88 7.14; 2.49 1.14 8.57; 0.50 7.88 9.89; 2.49 1.15 11.20; 0.52 7.87 12.55; 2.51 1.14 13.95; 0.58 7.88 15.16"}, "notes_on_the_results": {"warnings": ["In the film's middle, bonds have changed by 0.04 Å rms and the spacing by +0.0%. So it is no longer quite the named crystal."]}, "run_times": ["structure search with the learned potential PET-MAD and D3 (84 atoms): 181 s on 16 vCPUs (Intel Xeon).", "r²SCAN+rVV10 relaxation of the stack in our DFT code (84 atoms): 726 s on 16 vCPUs (AMD EPYC).", "r²SCAN+rVV10 gating of the stack with frozen ions in our DFT code, 2 runs (84 atoms): 616 to 624 s each on 16 vCPUs (AMD EPYC).", "r²SCAN+rVV10 dielectric response of the bulk crystal in our DFT code (5 atoms): 34 s on 16 vCPUs (AMD EPYC)."]}